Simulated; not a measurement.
{"formula": "Sr3Zn8In3", "space_group": "Immm", "property": "Bader charges", "method": {"name": "r²SCAN, with Bader's analysis of the density", "program": "our DFT code", "known_error": "In our tests on over 100 crystals, our DFT code's and VASP's mean charges of an element differed by 0.01 e in the median, and by about 0.3 e at most, in perchlorates, where our DFT code's match a calculation with all the electrons."}, "notes": ["Sites are numbered by element in the order of the structure's list, and are given only where an element's atoms differ by 0.05 e or more.", "A Bader charge is not an oxidation state: in a salt it's usually smaller, and in an alloy it also counts how the atoms share the space.", "Our own script averages the atoms' charges, and gives any maximum of the density on a bond between two like atoms of a non-metal or metalloid to those atoms.", "Electrons between the atoms, as in an electride, count as an atom's unless the density has a maximum there."], "structure": {"cell": {"a": 4.521, "b": 9.895, "c": 13.732}, "sites": [["Sr", "2a", 0, 0, 0], ["Sr", "4i", 0, 0, 0.3029], ["Zn", "8l", 0, 0.2646, 0.1515], ["Zn", "8l", 0, 0.367, 0.3324], ["In", "2d", 0.5, 0, 0.5], ["In", "4h", 0, 0.2188, 0.5]], "relaxed_in": "r²SCAN", "starting_structure": "a calculated one from the Alexandria database"}, "values": {"mean_charges_e": {"Sr": 1.34, "Zn": -0.38, "In": -0.32}, "charges_of_unlike_sites_e": {"Sr1": 1.38, "Sr2": 1.32, "Zn1": -0.33, "Zn2": -0.43, "In1": -0.42, "In2": -0.26}, "mean_basin_volumes_Å3": {"Sr": 19.2, "Zn": 21.0, "In": 27.2}}, "ground_state": {"method": "r²SCAN", "program": "our DFT code", "energy_above_hull_meV_per_atom": 85, "magnetic_order": "none"}, "run_times": {"this_property": ["Our DFT code, r²SCAN single point with Bader charges (14 atoms, 288 k-points): 16 s on 16 vCPUs (AMD EPYC)."]}}